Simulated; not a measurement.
{"formula": "OsO4", "space_group": "I-42m", "property": "orbital make-up of the electronic states", "method": {"name": "r²SCAN+rVV10, with Löwdin's projections of the states", "program": "our DFT code", "known_error": "In our tests on 61 crystals, our DFT code and VASP agreed within 0.05 eV on a centre and 1 point on a share nine times in ten, but another choice of orbitals often changes a share by 10 to 60% of itself, and typically moves a centre by 0.1 eV, or by 0.3 for an early metal's d and 0.7 for a metal's p."}, "notes": ["Our DFT code projects the states on free atoms' orbitals, made orthogonal by Löwdin's method, and our own script averages over energy, so counts and shares are approximate.", "A shell's centre is the mean energy of the middle 80% of its filled states, over all its element's atoms, and its marks are the means around their 10% and 90% points. Its count includes its share of the bonds, so a formally empty shell has one too.", "What a shell has below the lowest energy that is counted, as in the 2s bands of N, O and F, is left out, so its count can be short.", "Energies are from the valence-band top, and states are counted down to −12 eV. A shell may have gaps between its marks, so its centre is a mean and needn't be a level. Weight in a distant band can pull a mark far out, and the centre too.", "The shares of the highest filled and the lowest empty state are means over any states that are degenerate with them. Those within 0.3 eV can differ, since a flatter band nearby can outweigh that state.", "The rest of the states lies in shells that aren't named, such as most elements' outer s, or in no orbital, as between the atoms. Most metals' empty p shells aren't projected on, so their neighbours' counts and shares take in part of that weight.", "These states are calculated without spin–orbit coupling, which would split Os 5d.", "The remaining notes are on the crystal's structure and ground state.", "In a crystal of molecules, the gap in r²SCAN+rVV10 was typically 35 to 45% narrower than by G₀W₀ in our tests."], "values": {"filled_shells": {"Os 5d": {"electrons_per_atom": 4.6, "centre_eV": -4.79, "lower_mark_eV": -5.3, "upper_mark_eV": -4.4}, "O 2p": {"electrons_per_atom": 4.5, "centre_eV": -1.83, "lower_mark_eV": -5.0, "upper_mark_eV": -0.2}}, "shares_within_0.3_eV_of_the_valence_band_top_percent": {"O 2p": 99, "the rest": 1}, "shares_within_0.3_eV_of_the_conduction_band_bottom_percent": {"O 2p": 55, "Os 5d": 41, "the rest": 4}, "shares_of_the_highest_filled_state_percent": {"O 2p": 99, "the rest": 1}, "shares_of_the_lowest_empty_state_percent": {"O 2p": 54, "Os 5d": 43, "the rest": 3}}, "structure": {"cell": {"a": 4.34, "c": 7.984}, "sites": [["Os", "2a", 0, 0, 0], ["O", "8i", 0.2267, 0.2267, 0.1219]], "relaxed_in": "r²SCAN+rVV10", "starting_structure": "a calculated one from the Materials Project"}, "ground_state": {"method": "r²SCAN+rVV10", "program": "our DFT code", "energy_above_hull_meV_per_atom": 6, "magnetic_order": "none"}, "notes_on_the_results": {"notes": ["The remaining notes are on the crystal's structure and ground state.", "The crystal's relaxation began in space group C2 with 5 atoms in the primitive cell, and ended within 0.03 Å of the higher symmetry of space group I-42m.", "The crystal lies 6 meV per atom above another structure of this formula, one from the Materials Project in space group C2/c."]}, "run_times": {"this_property": ["Our DFT code, r²SCAN+rVV10 single point with density of states (5 atoms, 7×7×7 k-mesh, 15×15×15 k-mesh for the density of states): 25 s on 4 vCPUs (AMD EPYC)."]}}